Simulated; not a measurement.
{"formula": "NaBF4", "space_group": "Cmcm", "property": "relaxed structure and ground state", "method": {"name": "BEEF-vdW", "program": "VASP 6.6.1", "in_general": "The crystal is relaxed with density functional theory in VASP, a plane-wave PAW code, using BEEF-vdW, a nonlocal van der Waals functional that was trained on molecules, solids and surfaces, with spin. DFT starts from a learned potential's guess (PET-MAD or PET-OMat) where that lies near the starting structure, and from the starting structure too where the guess goes far. A few collinear magnetic orders are tried wherever a moment survives, and the relaxation keeps the starting symmetry unless such an order lowers it. All this is at 0 K, for perfectly ordered crystals, without zero-point energy, spin–orbit coupling or a Hubbard U. VASP gives the energies, forces and stresses, and our own optimiser moves the atoms and the cell, with the stress corrected for the finite cutoff."}, "structure": {"cell": {"a": 6.935, "b": 6.365, "c": 6.927}, "sites": [["Na", "4c", 0, 0.1581, 0.25], ["B", "4c", 0, 0.6601, 0.25], ["F", "8f", 0, 0.2088, 0.5842], ["F", "8g", 0.166, 0.5306, 0.25]], "relaxed_in": "BEEF-vdW", "starting_structure": "a measured one from the Crystallography Open Database", "before_relaxation": {"space_group": "Cmcm", "cell": {"a": 6.837, "b": 6.262, "c": 6.792}, "sites": [["Na", "4c", 0, 0.1552, 0.25], ["B", "4c", 0, 0.6608, 0.25], ["F", "8f", 0, 0.208, 0.5846], ["F", "8g", 0.1644, 0.5312, 0.25]]}}, "values": {"volume_Å3_per_atom": 12.74, "density_g_per_cm3": 2.39, "formation_energy_eV_per_atom": -3.037, "band_gap_eV": 7.84, "least_direct_gap_eV": 8.06, "magnetic_order": "none"}, "measured": ["Measured at an unlisted temperature: a = 6.837 Å, b = 6.262 Å and c = 6.792 Å (Brunton, Acta Crystallographica B, 1968; COD 9007507). The relaxed volume is 5.2% larger. In the measured cell, the relaxed fractional coordinates put every atom within 0.02 Å of its measured place."], "notes_on_the_results": {"notes": ["Relaxed NaBF₄: space group Cmcm, 12 atoms in the primitive cell, 12.74 Å³ per atom, 2.39 g/cm³", "Neighbours: Na has 8 F at 2.34 to 2.64 Å. B has 4 F at 1.42 Å. F1 has 1 B at 1.42 Å and 2 Na at 2.34 and 2.60 Å. F2 has 1 B at 1.42 Å and 2 Na at 2.45 and 2.64 Å.", "Formation energy: −3.037 eV per atom, from bcc Na (space group Im-3m), α-rhombohedral B (space group R-3m) and F₂ molecules.", "Magnetism: no moments survive from a start with parallel spins.", "Band gap (BEEF-vdW): 7.84 eV, indirect, from the zone-boundary point k = (1, 0, 0) to Γ. The least direct gap is 8.06 eV, at Γ. Here k is in the reciprocal axes of the conventional cell."]}, "run_times": {"this_calculation": ["VASP, BEEF-vdW single point, 2 runs (12 atoms): 61 s (32 k-points, spin-polarised, light settings) and 65 s (144 k-points) on 16 vCPUs (AMD EPYC).", "The learned potential PET-OMat, finite-difference Hessian to precondition DFT's relaxation (12 atoms): 9 s on 4 vCPUs (AMD EPYC).", "VASP, BEEF-vdW relaxation (12 atoms, 32 k-points, 5 steps): 68 s on 16 vCPUs (Intel Xeon).", "VASP, BEEF-vdW single point with band energies (12 atoms, 72 k-points, bands at 99 k-points): 89 s on 16 vCPUs (AMD EPYC).", "Together these used 76 vCPU-minutes."]}}